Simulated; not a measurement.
{"formula": "LiGeBO4", "space_group": "I-4", "property": "point defect", "of": {"defect": "Al on Ge's site"}, "method": {"name": "HSE06 supercell at one k-point, with the atoms held where r²SCAN left them after a search in PBEsol, and corrected for its size", "program": "VASP 6.6.1, with our DFT code for the band gap and the permittivities, and pydefect 0.10.1 for the correction", "known_error": "Only two deep acceptors' levels were checked, which were 0.06 and 0.13 eV deeper than measured; it binds localised holes less deeply than our study in r²SCAN, by up to 2 eV in the widest gaps."}, "notes": ["Charges from +3 to −1 were calculated, in a supercell of 91 atoms whose images lie 10.1 Å apart. There, at one mean-value k-point, away from Γ, VASP relaxed 20 defect structures with PBEsol, and then, with r²SCAN, the best at each charge that the defect held. A relaxation stops, often at its first step in the second functional, once it is predicted to gain under 4 meV more in the first or 8 meV in the second, and that gain is counted. One that runs out of steps may have up to 50 meV left. The size correction (after Kumagai and Oba) uses a static permittivity of 6.0 to 6.9 by axis.", "Each charge's spin was chosen at a k-point that splits degenerate levels, and in PBEsol unless another came close there, so a higher one may be the true one. Only the nearest neighbours are listed, so longer bonds may be left out.", "The remaining notes are on the crystal's structure and ground state.", "The gap in r²SCAN is typically 20 to 30% too narrow, by our tests."], "caution": "Some of these results are doubtful; see the notes after them.", "structure": {"cell": {"a": 4.496, "c": 6.909}, "sites": [["Li", "2a", 0, 0, 0], ["Ge", "2b", 0, 0, 0.5], ["B", "2c", 0, 0.5, 0.25], ["O", "8g", 0.1706, 0.287, 0.3679]], "relaxed_in": "r²SCAN", "starting_structure": "a measured one from the Crystallography Open Database"}, "values": {"host_band_gap_eV": 6.79, "stable_charges": null, "transition_levels": [{"charges": "+2/+1", "above_valence_band_eV": null, "below_conduction_band_eV": null}, {"charges": "+1/0", "above_valence_band_eV": 0.2, "below_conduction_band_eV": 6.59}, {"charges": "0/-1", "above_valence_band_eV": 1.41, "below_conduction_band_eV": 5.37}]}, "ground_state": {"method": "r²SCAN", "program": "our DFT code", "energy_above_hull_meV_per_atom": 0, "magnetic_order": "none"}, "notes_on_the_results": {"notes": ["VASP then ran HSE06 on four of the defect's structures and on the perfect cell, with the atoms held. Those are the states that were stable in r²SCAN or might become so, and the hybrid hasn't tested any other charge. The valence-band top is the perfect cell's highest level, moved by r²SCAN's step from its k-point to the true top, and the gap of 6.8 eV is HSE06's by our DFT code.", "The study in r²SCAN has these doubts. At a charge of +2, but for the move of the valence-band top to HSE06's, holes are bound hardly more deeply than in the perfect crystal, if at all, and may lie on the host. So that charge isn't counted. By this method a hole also traps itself in the perfect crystal, by 1.03 eV, so no more than the rest of its depth binds it to the defect. Whether a charge more positive than 0 is stable isn't known, since that turns on an energy that this method can't give. The hybrid ran only on its structures, so a level beside a charge of +2 isn't settled here either.", "As the Fermi level rises through the gap, the defect's charge seems to go from +2 to +1, then 0, then −1. (+2/+1) isn't settled, and came out 0.10 eV above the valence-band top and 6.68 eV below the conduction-band bottom. (+1/0) lies 0.20 eV above the valence-band top and 6.59 eV below the conduction-band bottom. (0/−1) lies 1.41 eV above the valence-band top and 5.37 eV below the conduction-band bottom.", "Counting from the valence-band top, the study from r²SCAN's energies, in the same gap, has (+2/0) unsettled at 0.20 eV; (0/−1) at 2.26 eV. That study's energy at a charge of 0 isn't plain r²SCAN's, whose self-interaction tends to spread a carrier. The trapped hole's energy is taken from its orbital, as calculated in the same structure without that carrier. Not all of that study's levels are settled.", "At a charge of −1, it has 4 O at 1.75 Å, where Ge had 4 O at 1.76 Å. At a charge of 0, with one unpaired electron and 66% of the atoms' spin on one O, it has 4 O at 1.73 to 1.87 Å, where Ge had 4 O at 1.76 Å. At a charge of +1, with two unpaired electrons and 82% of the atoms' spin on six O, it has 4 O at 1.76 Å, where Ge had 4 O at 1.76 Å. At a charge of +2, with three unpaired electrons and 84% of the atoms' spin on seven O, it has 4 O at 1.77 Å, where Ge had 4 O at 1.76 Å.", "At a charge of +1, HSE06 leaves a force of 1.0 eV/Å, net of any in the perfect cell, on an atom, so that state might gain up to some tenths of an eV by relaxing. With self-interaction taken out, the study in r²SCAN traps a hole 2.26 eV from the valence-band top, at a charge of 0. Methods can differ by half an eV or more on such a carrier, even on one structure.", "That near the valence-band top, and at so high a charge, (+2/+1) may not lie in the gap at all, given the error of the correction for the cell's size.", "In the study in r²SCAN, the last hole at a charge of +1 is bound hardly more deeply, if at all, than one that traps itself in the perfect crystal, which gains 1.03 eV with its self-interaction avoided. So it may belong or pass to the host, and that charge may not be stable. HSE06 often makes so wide a gap too narrow, by a few tenths of an eV or, in the widest, by over 2 eV, so levels may lie further from one edge or both than is given, and one just inside the true gap may be missed."]}, "run_times": {"this_property": ["Our DFT code, r²SCAN single point (7 atoms, 5×5×5 k-mesh): 3 s on 4 vCPUs (AMD EPYC 9R45).", "Our DFT code, HSE06 single point with band energies (7 atoms, 75 k-points, bands at 3 k-points): 15 s on 16 vCPUs (AMD EPYC).", "Our DFT code, r²SCAN single point with band energies (7 atoms, 245 k-points, bands at 4 k-points): 6 s on 4 vCPUs (AMD EPYC).", "Our DFT code, r²SCAN DFPT Γ-point phonons, permittivity and Born charges with their ground state (7 atoms, 5×5×5 k-mesh, further k-points of its own for the field's response): 13 s on 4 vCPUs (AMD EPYC 9R45).", "pydefect, finite-size charge corrections, 30 runs: 2 s each on 4 vCPUs (Intel Xeon), summing to 60 s.", "Its runs, timed or not, include those on the perfect crystal, and the semilocal search for the defect's structures."]}}